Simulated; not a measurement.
{"film": "amorphous Ga₂O₃", "defect": "two H in an oxygen vacancy", "method": "Plane-wave PAW DFT in VASP 6.6.1, with the potentials In_d, Ga_d_GW, Zn, O and H, at 450 eV, in a periodic amorphous cell of about 72 metal atoms, made self-consistent at the one k-point (¼, ¼, ¼). Each run begins with a rough one in PBEsol, which in a charged cell gives a BRMIX warning, as it starts from neutral atoms. Every run is a single point at a structure that r²SCAN relaxed in our DFT code, in a cell that a learned potential had quenched. A defect's structure is a minimum from a search about one site. It needn't be the lowest there, nor its charge the stable one. The cell has one defect for about 100 O, and a uniform background cancels any charge. Its O are matched to the perfect film's by the least movement, which also names any vacant site, and a distance from the defect is from the nearest of that site and its H. r²SCAN and LAK are meta-GGAs, and HSE06 is a screened hybrid. A quadrupole coupling, as NMR sees it, is C_Q = eQV_zz/h, where V_zz is the largest principal value in size of the electric field gradient at the nucleus, with the atoms at rest and no spin. η is that tensor's asymmetry, from 0 to 1, and near 1 the sign of C_Q means little. Q is 2.85783 for ²H, −25.58 for ¹⁷O, 772 for ¹¹⁵In, 107 for ⁷¹Ga and 122 for ⁶⁷Zn, in mb (Pyykkö, Mol. Phys. 116, 1328, 2018), the last good to 8%. The cores are frozen, so their polarisation is left out. The atoms described are any H, any hydroxyl's O, the nearest metal to any H on metal and, where electrons are trapped, the nearby metal or pair of metals whose spheres gain most s electrons in r²SCAN. Beside an H, those must also match the metals that hold the electrons in our DFT code. If that leaves no O or no metal, the most changed one is added, which is that within 4 Å whose 1s level the defect moves most, up or down. In, Ga and Zn count as bonded to O within 2.65, 2.35 and 2.5 Å, and to H within 2.45, 2.2 and 2.25, and H to O within 1.3.", "film's_making": "The film is modelled by 8 cubic, periodic and stoichiometric cells of 180 atoms, with no surface and no hydrogen of their own. A learned potential cooled each from a melt, at 10 K/ps from 1,900 to 700 K, at no pressure. r²SCAN relaxed the cells to zero pressure, though a cube keeps a shear stress of about 1 GPa, and aged them: it put a vacancy (neutral, and +2) or a proton at each O, or a hydride beside each metal atom, relaxed, undid that and relaxed again, and kept any form that was over 0.04 eV lower with no O–O or metal–metal bond. A wider search can still find lower ones. A sputtered or ALD film isn't made so, and its structure may differ.", "known_errors": "Against PySCF's r²SCAN with all electrons in 11 small molecules, the gradients at In, Ga and Zn were on average 10 to 12% too small with the usual potentials, and 2 to 4% with semicore ones, which free the next s and p shells. With either they were about 4% too small at O, and 3% too large at H. In four cells of amorphous InGaZnO₄, semicore potentials raised In's by 10%, Ga's by 9% and Zn's by 4%. No value here is corrected for that. In five defects' cells with the usual potentials, a cutoff of 600 eV or four k-points moved an element's in r²SCAN by under 1% on average. No larger cell was tried, and no second code has repeated a film.", "lab_check": "Against seven measured couplings of Zn, Ga and O in crystalline oxides and hydroxides, r²SCAN's median miss was 20%, which misses our bar of 15%, LAK's 20% and HSE06's 18%. r²SCAN's were 20 to 26% too small at three Ga, 43% at the one Zn, and up to 17% too large at three O. With semicore potentials, which we tried afterwards, its median miss was 18%. We found none at In or H, or in a film.", "series": "Quadrupole couplings: pairs of H in oxygen vacancies in amorphous Ga₂O₃", "cell": {"name": "cell 6, site 126", "atoms_with_no_defect": "Ga72 O108", "side_Å": 12.91, "film's_density_g/cm³": 5.26}, "charge": "+2", "hydrogen_is": "one H on metal and a hydroxyl", "metals_about_the_vacant_site_in_the_perfect_film": "Ga3", "atoms_within_4_Å_of_the_defect_or_described_below,_by_their_numbers_in_this_cell,_xyz_in_Å": "the vacant site: -0.38 -0.05 -0.26; H 179: 0.00 0.00 0.00; H 180: -0.74 2.49 -2.51; O 163: 0.20 2.53 -2.25; Ga 49: -0.37 -0.44 1.50; Ga 45: 0.74 1.30 -0.89; O 118: 0.28 -0.07 -2.26; O 79: -2.75 2.64 -3.40; Ga 52: -0.83 -1.53 -1.93; Ga 43: 0.99 4.19 -2.67; O 168: -2.53 -1.20 -1.29; O 122: 0.12 2.63 0.36; O 78: -2.23 -0.34 1.65; O 136: 0.33 0.90 2.55; O 133: 0.20 -2.15 1.71; O 142: -0.12 5.18 -1.55; O 72: -1.39 0.47 -4.51; Ga 22: 0.46 0.32 -4.08; O 123: 2.60 1.09 -0.84; O 124: 0.22 -2.82 -1.12; O 143: 0.50 4.49 -4.38; Ga 60: -3.34 -0.23 0.16; O 162: 1.33 1.89 -4.67; Ga 64: -0.69 4.29 -0.03; O 148: -3.13 1.44 -0.60; O 144: -2.47 4.06 -0.32; Ga 47: -2.52 1.94 -5.16; Ga 20: -3.90 1.71 -2.23; Ga 28: -0.35 2.68 2.19; Ga 8: -3.21 4.43 -4.18; Ga 30: -0.35 -3.64 0.62; O 176: -1.21 2.66 -6.28; O 138: 3.05 -1.87 -1.37; O 131: 3.65 -0.61 1.06; Ga 57: 0.62 2.76 -6.15; O 90: 2.69 4.33 -2.00; O 103: -2.25 -3.42 0.54; O 76: -2.22 2.50 2.19; Ga 41: 3.47 -0.17 -1.96", "nuclei": [{"nucleus": "²H of atom 179", "is": "an H on metal", "neighbours_(and_how_many_O_each_metal_has)": "Ga at 1.60 Å (3 O), Ga at 1.74 Å (4 O); nearest O at 2.27 and 2.65 Å", "C_Q_MHz": {"r²SCAN": 0.098, "LAK": 0.101, "HSE06": 0.1}, "η": {"r²SCAN": 0.23, "LAK": 0.24, "HSE06": 0.23}}, {"nucleus": "²H of atom 180", "is": "a hydroxyl's H", "neighbours_(and_how_many_O_each_metal_has)": "nearest O at 0.976 and 2.21 Å; its O has Ga at 1.88 Å (4 O), Ga at 1.92 Å (4 O)", "C_Q_MHz": {"r²SCAN": 0.263, "LAK": 0.263, "HSE06": 0.263}, "η": {"r²SCAN": 0.09, "LAK": 0.09, "HSE06": 0.09}}, {"nucleus": "¹⁷O of atom 163", "is": "a hydroxyl's O", "neighbours_(and_how_many_O_each_metal_has)": "Ga at 1.88 Å (4 O), Ga at 1.92 Å (4 O); H at 0.976 Å", "from_the_defect_Å": 0.98, "in_the_perfect_film": "Ga at 1.79 Å (4 O), Ga at 1.82 Å (5 O)", "moved_from_there_Å": 0.33, "in_the_perfect_film_in_r²SCAN": {"C_Q_MHz": -4.63, "η": 0.98}, "C_Q_MHz": {"r²SCAN": 7.81, "LAK": 7.69, "HSE06": 7.9}, "η": {"r²SCAN": 0.84, "LAK": 0.92, "HSE06": 0.81}}, {"nucleus": "⁷¹Ga of atom 49", "is": "the nearest metal to an H on metal", "neighbours": "O at 1.81, 1.84 and 1.87 Å; H at 1.60 Å; nearest metal Ga at 3.04 Å", "from_the_defect_Å": 1.6, "in_the_perfect_film": "O at 1.79, 1.82, 1.85 and 1.89 Å; nearest metal Ga at 3.03 Å", "moved_from_there_Å": 0.11, "in_the_perfect_film_in_r²SCAN": {"C_Q_MHz": 11.8, "η": 0.6}, "C_Q_MHz": {"r²SCAN": -14.4, "LAK": -14.4, "HSE06": -15.2}, "η": {"r²SCAN": 0.34, "LAK": 0.35, "HSE06": 0.36}}], "other_atoms_within_4_Å": {"columns": "the atom (and its neighbours), its distance from the defect in Å, C_Q in MHz in the perfect film in r²SCAN, the same here in r²SCAN, LAK and HSE06, and η here in r²SCAN", "rows": ["Ga 45 (4 O and 1 H, was 5 O) 1.74 -21.5 -9.0 -9.0 -9.5 0.78", "O 118 (Ga3) 2.10 3.57 5.94 5.54 6.16 0.11", "O 79 (Ga3) 2.21 5.96 -4.63 -4.44 -4.74 0.94", "Ga 52 (4 O, was 5 O) 2.28 -11.8 9.9 10.0 10.1 0.86", "Ga 43 (4 O) 2.43 -19.8 -19.8 -19.9 -20.9 0.75", "O 168 (Ga3) 2.65 6.30 6.89 6.53 7.06 0.29", "O 122 (Ga3) 2.66 5.92 5.74 5.32 5.98 0.64", "O 78 (Ga3) 2.68 5.72 5.95 5.64 6.11 0.26", "O 136 (Ga3) 2.72 4.57 4.76 4.44 4.91 0.43", "O 133 (Ga3) 2.75 4.64 4.86 4.52 5.03 0.60", "O 142 (Ga3) 2.92 5.95 5.95 5.49 6.21 0.19", "O 72 (Ga3) 2.92 5.61 5.63 5.24 5.86 0.24", "Ga 22 (4 O) 2.94 -18.9 -12.6 -12.7 -12.8 0.80", "O 123 (Ga3) 2.94 6.31 6.16 5.78 6.35 0.51", "O 124 (Ga3) 2.96 6.06 6.33 5.95 6.53 0.31", "O 143 (Ga2, was Ga3) 3.00 4.46 4.54 4.27 4.71 0.51", "Ga 60 (4 O) 3.01 8.1 14.5 14.8 15.0 0.74", "O 162 (Ga3) 3.05 6.76 6.30 6.03 6.42 0.03", "Ga 64 (4 O) 3.06 -11.7 -16.2 -16.2 -16.8 0.55", "O 148 (Ga3) 3.15 5.43 4.61 4.26 4.81 0.60", "O 144 (Ga3) 3.20 4.91 4.76 4.35 4.99 0.81", "Ga 47 (5 O) 3.24 9.1 8.0 8.3 8.2 0.87", "Ga 20 (4 O) 3.27 13.4 12.0 12.0 12.4 0.11", "Ga 28 (4 O) 3.48 -21.7 -21.2 -21.4 -22.0 0.73", "Ga 8 (4 O) 3.56 33.8 36.7 36.6 37.6 0.51", "Ga 30 (5 O) 3.70 19.0 16.8 16.8 17.4 0.97", "O 176 (Ga3) 3.81 6.40 6.41 6.03 6.61 0.52", "O 138 (Ga3) 3.83 5.60 5.65 5.18 5.89 0.46", "O 131 (Ga3) 3.85 4.81 4.84 4.42 5.03 0.64", "Ga 57 (4 O) 3.90 16.9 19.3 19.7 19.9 0.32", "O 90 (Ga3) 3.92 7.15 7.10 6.70 7.28 0.58", "O 103 (Ga3) 3.94 5.44 5.54 5.24 5.68 0.23", "O 76 (Ga3) 3.99 4.02 4.22 3.89 4.41 0.44", "Ga 41 (4 O) 3.99 8.2 -8.2 -8.2 -8.7 0.92"]}, "run_times": ["r²SCAN ground state, with core levels and field gradients, in VASP, 2 runs (180 to 181 atoms): 643 to 647 s each on 16 vCPUs (AMD EPYC, Intel Xeon).", "LAK ground state, with core levels and field gradients, in VASP (181 atoms): 737 s on 16 vCPUs (Intel Xeon).", "HSE06 ground state, with core levels and field gradients, in VASP (181 atoms): 3,137 s on 16 vCPUs (Intel Xeon)."]}